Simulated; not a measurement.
{"formula": "Ba2YTaO6", "space_group": "Fm-3m", "property": "surface energy and band edges", "of": {"face": "(1 0 0)", "terminations": ["O, with 2 Ba at 0.12 Å beneath it as cut", "YTaO4, with O at 1.99 Å beneath it as cut"]}, "method": {"name": "r²SCAN on a slab, with HSE06 for the band edges that are marked so", "program": "dft", "known_error": "In our tests on ten faces, ionisation energies were on average 0.4 eV off in HSE06 and 0.8 in r²SCAN, and up to 1.1 and 1.7 too low (MgO), and seven faces' affinities 0.3 and 0.4 eV off on average, and up to 0.9 and 1.2; the surface energy is untested."}, "notes": ["The band edges are the crystal's own, and leave out the face's states in the gap, which either side may hold.", "The cut breaks 22.4 Ba–O (2.99 Å), 2.8 Ta–O (1.99 Å) and 2.8 Y–O (2.24 Å) bonds per nm², for the two new faces together.", "The slab's two sides differ, so its energy and stress are their means, and any pair of numbers is in the order of the terminations.", "The slab is bare and stoichiometric. A learned potential (PET-OMat) chose its cut and starting positions, from which r²SCAN relaxed it, with its middle held. A reconstruction may have been missed.", "The values leave out spin–orbit coupling.", "The remaining notes are on the crystal's structure and ground state.", "In a wide-gap oxide of Ti, V, Nb, Ta, Mo or W, the gap in r²SCAN is typically 0 to 15% below the measured edge of absorption, by our tests."], "values": {"mean_surface_energy_J_per_m2": 1.13, "ionisation_energy_eV": [4.32, 5.5], "electron_affinity_eV": [0.31, 1.49], "ionisation_energy_hse06_eV": [4.97, 6.12], "electron_affinity_hse06_eV": [-0.01, 1.13], "filled_surface_states_above_valence_top_eV": 0.66, "mean_tensile_surface_stress_averaged_over_directions_N_per_m": 1.6, "outer_atoms_move_out_from_slab_middle_A": [{"O": -0.02}, {"Y": 0.0, "Ta": -0.22, "O": -0.09}]}, "structure": {"cell": {"a": 8.458}, "sites": [["Ba", "8c", 0.25, 0.25, 0.25], ["Y", "4a", 0, 0, 0], ["Ta", "4b", 0.5, 0.5, 0.5], ["O", "24e", 0.2643, 0, 0]], "relaxed_in": "r²SCAN", "starting_structure": "a calculated one from the Materials Project", "slab": {"atoms": 50, "thickness_A": 21.1, "surface_cell": {"a": 5.98, "b": 5.98, "gamma": 90.0}}}, "ground_state": {"method": "r²SCAN", "program": "dft", "energy_above_hull_meV_per_atom": 0, "magnetic_order": "none"}, "run_times": {"this_property": ["The learned potential PET-OMat, first guess at the structure, which DFT may not use (10 atoms): 12 s on 4 vCPUs (AMD EPYC).", "The learned potential PET-OMat, screening and relaxations of candidate slabs, 3 runs (at most 128 atoms): from 89 s (1 face) to 5.5 min (7 faces) on 16 vCPUs (AMD EPYC), summing to 8.9 min.", "r²SCAN single point, 6 runs (cell with vacuum): from 16 s (60 atoms, 6 k-points) to 62 s (100 atoms, 8 k-points) on 16 vCPUs (AMD EPYC), summing to 2.8 min.", "r²SCAN single point, 7 runs: from 9 s (10 atoms, 96 k-points) to 93 s (40 atoms, 12 k-points, cell with vacuum) on 4 vCPUs (AMD EPYC), summing to 4.7 min.", "r²SCAN relaxation in a fixed cell, 6 runs (cell with vacuum): from 15 s (30 atoms, 9 k-points, 5 steps) to 85 s (100 atoms, 6 k-points, 10 steps) on 16 vCPUs (AMD EPYC), summing to 4.1 min.", "r²SCAN single point with band energies, 3 runs (cell with vacuum): from 33 s (50 atoms, 16 k-points, bands at 17 k-points) to 1.7 min (100 atoms, 8 k-points, bands at 18 k-points) on 16 vCPUs (AMD EPYC), summing to 3.3 min.", "r²SCAN single point with band energies (10 atoms, 4×4×4 k-mesh, bands at 1 k-point): 6 s on 4 vCPUs (AMD EPYC).", "HSE06 single point (10 atoms, 4×4×4 k-mesh): 9 s on 16 vCPUs (AMD EPYC).", "HSE06 single point, 3 runs (cell with vacuum): from 2.5 min (30 atoms, 9 k-points) to 29 min (60 atoms, 6 k-points) on 16 vCPUs (AMD EPYC), summing to 39 min.", "Together these used 16 vCPU-hours.", "These runs were for 3 cuts of its faces together."]}}